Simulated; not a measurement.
{"formula": "CsCe(SeO4)2", "space_group": "P-3", "property": "refractive index and optical absorption", "method": {"name": "r²SCAN by independent particles, moved to HSE06's gap, without excitons, local fields, phonons or spin–orbit coupling", "program": "dft", "known_error": "We have no test on magnets, and in our tests on 54 other crystals with direct gaps over 1.2 eV, it missed the refractive index measured below the gap by 3% on average."}, "notes": ["Spin–orbit coupling, which is left out, splits a partly filled f shell, and may change the gap and this spectrum markedly.", "The onsets share the error of HSE06's gap. We have no test on such magnets, and in our tests on 44 magnetic insulators of 3d metals HSE06 missed the measured gap by 0.7 eV on average.", "The remaining notes are on the crystal's structure and ground state.", "r²SCAN leaves the 4f electron of trivalent Ce at the Fermi level, which can make an insulator a metal. A partly filled 4f shell has several states in r²SCAN, and a calculation can end in one that is up to 0.1 eV per atom above the lowest.", "r²SCAN can choose the wrong magnetic order, or give one to a crystal that really has none."], "caution": "Some of these results are doubtful; see the notes after them.", "values": {"refractive_index_at_long_wavelengths": 1.56, "electronic_permittivity": 2.45, "refractive_index_at_589_nm": 1.58, "refractive_index_at_589_nm_by_polarisation": {"across c": 1.57, "along c": 1.59}, "birefringence_at_long_wavelengths": 0.025, "birefringence_at_589_nm": 0.026, "abbe_number": 70, "onset_of_direct_absorption_at_1_per_μm_eV": 6.22, "onset_above_band_gap_eV": 2.26, "onset_of_direct_absorption_at_10_per_μm_eV": 8.45, "direct_absorption_at_589_nm_per_μm": 0, "efficiency_of_an_ideal_solar_cell_0.5_μm_thick_by_direct_absorption_percent": 0.0}, "structure": {"cell": {"a": 5.579, "c": 9.022}, "sites": [["Cs", "1a", 0, 0, 0], ["Ce", "1b", 0, 0, 0.5], ["Se", "2d", "1/3", "2/3", 0.2705], ["O", "2d", "1/3", "2/3", 0.0915], ["O", "6g", 0.0872, 0.3669, 0.336]], "relaxed_in": "r²SCAN", "starting_structure": "a calculated one from the Alexandria database"}, "ground_state": {"method": "r²SCAN", "program": "dft", "energy_above_hull_meV_per_atom": 28, "magnetic_order": "antiferromagnetic", "kind_of_order_is_decided_in_this_method": false}, "notes_on_the_results": {"notes": ["Every transition is moved up by 2.81 eV, which makes the least direct gap 3.97 eV, as in HSE06. That is also its band gap.", "The transition across r²SCAN's least direct gap is forbidden or nearly so: its Kane energy 2|p|²/m is under 0.01 eV. No transition at that point up to 3.0 eV higher has a mean Kane energy of 1 eV.", "Direct absorption that is under 1 per μm, but can still matter in a thick piece, begins at the least direct gap of 3.97 eV.", "Up to 11 eV, the mean ε₂, smoothed by 0.1 eV, has peaks of 0.13 at 6.4 eV and 2.8 at 9.7 eV.", "The shift exceeds the gap that it corrects, so the strength of the absorption near the edge is uncertain. Where that absorption is strong, the index is uncertain too, even at long wavelengths. In a magnet one shift for all transitions is crude, and those within an ion's own shell, which colour many such crystals, are missing. r²SCAN misplaces the f levels of Ce, so the transitions from or to them are unreliable.", "The remaining notes are on the crystal's structure and ground state.", "The magnetic order is undecided, since the lowest states are too close to rank with confidence.", "Beside the open 4f shell of trivalent Ce, the gap in r²SCAN usually opens at the 4f levels, and one of this size was typically a third of HSE06's in our tests."]}, "run_times": {"this_property": ["HSE06 single point (24 atoms, 32 k-points, spin-polarised): 26 min on 16 vCPUs (Intel Xeon).", "r²SCAN single point with independent-particle optics, 2 runs (24 atoms, 98 k-points, spin-polarised): 2.2 min (1 k-point for the optics, 58 empty bands) and 35 min (117 empty bands, k·p interpolation between the k-points) on 16 vCPUs (Intel Xeon).", "Together these used 17 vCPU-hours."]}}